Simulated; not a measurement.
{"formula": "KTlIn2Te4", "space_group": "I422", "property": "relaxed structure and formation energy", "method": {"name": "r²SCAN+rVV10", "program": "our DFT code"}, "notes": ["A learned potential took the relaxation's first steps, and DFT finished it. No distortion of lower symmetry was looked for, except any that an order of spins or orbitals brings, so the crystal may be unstable against one.", "The values with spin–orbit coupling rest on a further run, with no atom moved. All the others leave it out. In our tests on six compounds, our DFT code and VASP differed by 0.01 eV per atom on average in the coupling's effect on the formation energy.", "The hull is built from a list of measured and predicted phases of these elements, in the same method. Most of those were relaxed by a learned potential and then loosely by DFT, which in a few left the potential's cell as it was.", "Without spin–orbit coupling, which lowers free atoms of Tl, Pb, Bi and Po, the cohesive energy is too high.", "The formation energy is relative to bcc K, hcp Tl, fcc In and trigonal Te.", "Our list of phases has no other structure of this formula, so none was compared.", "The gap in r²SCAN+rVV10 is typically 20 to 30% too narrow, by our tests.", "With spin–orbit coupling a gap in r²SCAN+rVV10 is usually too narrow, so it needn't be nearer the real one than the gap without."], "values": {"formation_energy_eV_per_atom": -0.683, "energy_above_hull_meV_per_atom": 0, "cohesive_energy_eV_per_atom": 3.01, "band_gap_eV": 1.49, "gap_is_direct": false, "least_direct_gap_eV": 1.68, "density_g_per_cm3": 6.17, "volume_Å3_per_atom": 33.1, "magnetic_order": "none", "formation_energy_with_spin_orbit_eV_per_atom": -0.662, "band_gap_with_spin_orbit_eV": 1.29, "least_direct_gap_with_spin_orbit_eV": 1.4, "dimensions_of_bonding": 3, "is_polar": false, "nearest_neighbours_Å": {"In–Te": 2.83, "K–Te": 3.62, "Tl–Te": 3.62}, "neighbours": {"K": "8 Te at 3.62 Å and 2 Tl at 3.64 Å", "Tl": "8 Te at 3.62 Å and 2 K at 3.64 Å", "In": "4 Te at 2.83 Å [InTe₄ tetrahedron, angles 100 to 114°]", "Te": "2 In at 2.83 Å (80° apart), 2 K at 3.62 Å and 2 Tl at 3.62 Å"}, "shortest_distances_of_other_pairs_Å": {"In–In": 3.64}, "lowest_mixture_of_other_formulas": [{"formula": "KInTe2", "space_group": "I4/mcm", "share_of_atoms": 0.5, "formation_energy_eV_per_atom": -0.881, "structure_is_from": "the Materials Project"}, {"formula": "TlInTe2", "space_group": "I4/mcm", "share_of_atoms": 0.5, "formation_energy_eV_per_atom": -0.476, "structure_is_from": "the Materials Project"}], "energy_above_that_mixture_meV_per_atom": -5}, "structure": {"cell": {"a": 8.533, "c": 7.273}, "sites": [["K", "2a", 0, 0, 0], ["Tl", "2b", 0, 0, 0.5], ["In", "4c", 0, 0.5, 0], ["Te", "8j", 0.3207, 0.8207, 0.25]], "relaxed_in": "r²SCAN+rVV10", "before_relaxation": {"source": "a calculated one from the Open Quantum Materials Database", "space_group": "I422", "cell": {"a": 8.705, "c": 7.375}, "sites": [["K", "2a", 0, 0, 0], ["Tl", "2b", 0, 0, 0.5], ["In", "4c", 0, 0.5, 0], ["Te", "8j", 0.3223, 0.8223, 0.25]]}}, "notes_on_the_results": {"notes": ["Through its 8 Te, Tl shares edges with 4 In, and corners with 8 Tl and 8 In. Through its 4 Te, In shares edges with 2 Tl and 2 In, and corners with 4 Tl. That count leaves out K.", "No moments survive from a start with parallel spins.", "The band gap is indirect, from a point near k = (0.21, 0.21, 0) to a point near k = (0.5, 0.5, 0.26). The least direct gap lies at a point near k = (0.5, 0.5, 0.26). Here k is in the reciprocal axes of the conventional cell."], "on_the_method": {"known_error": "On compounds with a large volume per atom in our tests, it missed measured formation enthalpies by 0.06 eV per atom and volumes by 1.7% on average. Its competing phases and elements may have used any of our builds. Put on one zero, their energies agreed within 0.13 meV per atom in nine of ten, but about one magnetic run in fifty ended in another state."}}, "run_times": {"relaxation_and_ground_state": ["The learned potential PET-MAD, first guess at the structure, which DFT may not use (8 atoms): 12 s on 4 vCPUs (AMD EPYC).", "Our DFT code, r²SCAN+rVV10 single point, 3 runs (8 atoms): from 8 s (3×3×3 k-mesh) to 15 s (144 k-points) on 4 vCPUs, summing to 36 s.", "Our DFT code, r²SCAN+rVV10 relaxation (8 atoms, 32 k-points, 5 steps): 14 s on 4 vCPUs (AMD EPYC).", "Our DFT code, r²SCAN+rVV10 single point with band energies, 3 runs (8 atoms, 32 k-points): from 15 s (bands at 38 k-points) to 21 s (bands at 46 k-points) on 4 vCPUs, summing to 52 s.", "Our DFT code, r²SCAN+rVV10+SOC single point with band energies, 2 runs (8 atoms, 3×3×3 k-mesh): 7 s (bands at 11 k-points) and 9 s (with a search for the band edges over many further k-points) on 16 vCPUs.", "Together these used 12 vCPU-minutes."]}}